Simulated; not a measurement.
{"formula": "LiSr2US5", "space_group": "Cmc2_1", "property": "magnetic ground state among collinear orders", "method": {"name": "r²SCAN", "program": "dft", "known_error": "On compounds of Ce, Yb and the actinides in our tests, it told rightly whether a magnet has a net moment or is an antiferromagnet in 29 of 41, and gave moments to 30 of 43 that have no magnetic order. Its competing phases and elements may have used any of our builds. Put on one zero, their energies agreed within 0.13 meV per atom in nine of ten, but about one magnetic run in fifty ended in another state."}, "notes": ["The moments are spins alone, and a site's is that within a sphere whose radius is about 0.4 of its atom's shortest bond.", "A label such as S2 counts that element's sites, in the structure's order.", "The values with spin–orbit coupling rest on a further run, with no atom moved and the spins started along c. All the others leave it out. A small change in an actinide's spin doesn't show that the coupling matters little.", "A partly filled 5f shell has several states in r²SCAN, and a calculation can end in one that is up to 0.1 eV per atom above the lowest, with another gap and another ranking of the magnetic orders.", "The moments on uranium are the spins alone, without the orbital moment, which opposes the spin and is usually as large or larger. The real moments on uranium, and their order, may be quite different, or they may vanish.", "r²SCAN puts the filled 5f levels of uranium too high and the empty ones too low, so the real gap may be much wider than r²SCAN's.", "With spin–orbit coupling a gap in r²SCAN is usually too narrow, so it needn't be nearer the real one than the gap without."], "caution": "Some of these results are doubtful; see the notes after them.", "structure": {"cell": {"a": 4.093, "b": 17.034, "c": 12.639}, "sites": [["Li", "4a", 0, 0.0569, 0], ["Sr", "4a", 0, 0.3807, 0.1348], ["Sr", "4a", 0, 0.4084, 0.7724], ["U", "4a", 0, 0.2857, 0.4239], ["S", "4a", 0, 0, 0.6684], ["S", "4a", 0, 0.1355, 0.4453], ["S", "4a", 0, 0.2029, 0.0584], ["S", "4a", 0, 0.2248, 0.7842], ["S", "4a", 0, 0.431, 0.396]], "relaxed_in": "r²SCAN", "starting_structure": "a calculated one from the Alexandria database"}, "values": {"magnetic_order": "antiferromagnetic", "kind_of_order_is_decided_in_this_method": true, "net_moment_μB_per_formula_unit": 0.0, "site_moments_μB": {"U": [1.17, -1.17], "S2": [0.06, -0.06], "S5": [0.06, -0.06]}, "with_spin_orbit": {"sizes_of_spin_moments_μB": {"U": 1.06}}, "without_it_on_the_same_k_points": {"sizes_of_spin_moments_μB": {"U": 1.17}}, "list_of_orders": [{"order": "the ground state's order (spins opposed in all of the U–U pairs at 4.09 Å, half at 6.75 Å and half at 8.76 Å)", "energy_meV_per_magnetic_atom": -5.0}, {"order": "spins opposed in none of the U–U pairs at 4.09 Å, all at 6.75 Å and all at 8.76 Å", "energy_meV_per_magnetic_atom": -1.6}, {"order": "spins opposed in none of the U–U pairs at 4.09 Å, half at 6.75 Å and all at 8.76 Å", "energy_meV_per_magnetic_atom": -1.2}, {"order": "spins opposed in none of the U–U pairs at 4.09 Å, all at 6.75 Å and none at 8.76 Å", "energy_meV_per_magnetic_atom": -0.9}, {"order": "parallel spins", "energy_meV_per_magnetic_atom": 0}]}, "ground_state": {"method": "r²SCAN", "program": "dft", "energy_above_hull_meV_per_atom": 30}, "notes_on_the_results": {"notes": ["By their coarse meshes of k-points, the list's energies can be several meV off.", "Spins are opposed in all of the U–U pairs at 4.09 Å. The spins form (110) layers 1.7 to 2.3 Å apart, two up and two down.", "This is the lowest state found from eight collinear starts. The list's distances and energies, per U, are from rougher runs with fewer k-points, on the structure relaxed from parallel spins. With the full k-points, and relaxed only where that promised a gain, this state lies 5.0 meV per U below parallel spins. Relaxing this order promised next to no gain, so its structure is the one to which the parallel start relaxed. The list leaves out further states, from −0.8 up.", "The ground state's band edges weren't searched for again with spin–orbit coupling, so its gap with that may be too wide."]}}